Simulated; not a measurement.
{"material": "amorphous Zn₆₅Ge₂₅Ga₁₀ oxide", "nominal_atomic_percent": {"Ga": 4.35, "Ge": 10.87, "O": 56.52, "Zn": 28.26}, "how_its_cells_were_made": "The learned potential PET-MAD-S 1.6 cooled 6 melts of about 100 atoms (starting temperature 3100 to 3500 K) at 69 to 78 K/ps, with its pressure corrected to DFT's, to 45% of their starting temperature, and then to 300 K in a few ps. VASP, in r²SCAN+rVV10 without spin, then relaxed each glass's atoms and volume at 0 K. Springs kept the hot anions from pairing. So fast a quench leaves more disorder than a real glass has, and the composition may really crystallise or unmix.", "cell": "Number 3 of 6. One cell's values scatter about the glass's.", "atoms_in_the_cell": {"Ga": 4, "Ge": 11, "O": 56, "Zn": 28}, "structure": {"method": "A learned potential's quench, last relaxed in r²SCAN+rVV10 by our DFT code.", "cubic_cell_side_angstrom": 10.735, "positions_angstrom": {"Ga": [[10.73, 0.89, 3.32], [4.78, 5.73, 7.66], [3.26, 6.88, 1.66], [9.1, 7.56, 3.91]], "Ge": [[9.77, 5.46, 1.94], [9.32, 9.43, 9.77], [4.56, 5.7, 4.43], [1.78, 9.53, 7.6], [1.77, 9.33, 0.01], [1.48, 2.78, 5.17], [4.92, 9.04, 7.2], [8.01, 1.63, 4.62], [8.68, 1.63, 9.06], [5.03, 9.82, 1.96], [1.39, 5.93, 4.2]], "O": [[0.83, 1.86, 2.03], [7.5, 6.59, 3.85], [0.27, 4.63, 1.07], [3.58, 2.24, 2.8], [2.51, 0.06, 0.57], [1.74, 0.53, 7.56], [5.43, 0.5, 0.99], [2.29, 5.64, 2.62], [0.26, 1.52, 5.05], [4.09, 10.09, 3.45], [8.85, 0.96, 3.21], [6.51, 6.84, 0.37], [0.83, 3.51, 6.66], [3.14, 2.37, 5.53], [1.06, 4.02, 4.01], [1.32, 10.29, 3.45], [8.43, 4.33, 2.24], [0.46, 5.98, 5.93], [4.65, 6.9, 3.13], [4.0, 2.18, 8.76], [8.66, 4.78, 10.01], [8.35, 3.31, 4.99], [6.02, 9.67, 8.5], [6.03, 4.81, 8.66], [5.49, 5.9, 5.95], [3.11, 8.98, 6.53], [9.14, 7.87, 9.01], [4.9, 0.11, 6.51], [2.32, 8.86, 9.14], [9.58, 9.08, 3.07], [9.23, 2.76, 7.87], [6.55, 9.28, 2.71], [0.25, 8.93, 7.07], [3.87, 6.11, 0.12], [5.94, 8.62, 5.82], [9.19, 6.98, 1.36], [0.95, 2.74, 9.42], [6.0, 3.34, 0.37], [1.57, 7.71, 4.1], [1.75, 8.0, 1.15], [4.32, 8.59, 0.96], [8.01, 9.88, 0.13], [2.9, 3.18, 0.48], [8.2, 0.53, 6.01], [4.74, 7.51, 8.18], [9.27, 0.0, 8.52], [2.97, 5.55, 5.18], [9.09, 2.05, 10.69], [8.55, 5.7, 6.78], [3.18, 5.03, 8.14], [5.43, 4.28, 3.83], [0.05, 9.79, 10.66], [6.92, 1.47, 8.89], [8.86, 8.17, 5.65], [10.29, 6.09, 3.55], [6.3, 1.35, 4.31]], "Zn": [[4.93, 7.64, 10.09], [7.37, 4.59, 3.84], [7.88, 3.4, 0.68], [8.27, 10.06, 2.06], [7.95, 4.71, 8.25], [3.53, 1.37, 7.16], [9.78, 4.32, 6.01], [6.68, 0.4, 7.24], [5.74, 10.2, 4.66], [4.52, 2.33, 1.14], [7.16, 7.04, 5.85], [4.69, 2.5, 4.28], [5.62, 2.96, 9.15], [2.58, 0.69, 2.52], [0.41, 1.96, 7.76], [6.51, 7.25, 2.27], [1.86, 5.26, 6.93], [2.81, 3.63, 9.39], [0.63, 8.6, 2.62], [2.65, 9.2, 4.56], [1.51, 1.7, 0.2], [1.88, 3.76, 2.06], [9.93, 7.17, 7.01], [5.5, 5.15, 0.15], [9.49, 9.91, 6.32], [6.28, 10.64, 10.12], [8.32, 6.7, 10.39], [10.33, 3.8, 10.21]]}}, "density": {"method": "The volume that VASP's r²SCAN+rVV10 gave after the learned potential's quench.", "known_error": "It was 4% from the measured density (root mean square) in 45 oxide glasses and dense films.", "g_per_cm3": 5.11}, "thermal_conductivity": {"method": "Calculated by the harmonic theory of Allen and Feldman, in r²SCAN+rVV10 without spin, by our plane-wave PAW DFT code. That relaxed the cell's atoms again at its volume, to 0.003 eV/Å, and found its force constants by perturbation theory, at 500 eV and Γ. They were interpolated to 4×4×4 wavevectors, with the long-ranged forces of the Born charges. A mode's diffusivity sums its couplings to the others by the heat flux, and we gave that sum's delta function a Gaussian's standard deviation of 0.99 meV, which is four spacings of the lower half of the modes. The modes have Bose–Einstein statistics, and the structure is frozen at every temperature. Anharmonicity, the long free paths of sound waves, any electrons' heat and a film's interfaces are left out.", "known_error": "It usually reads low, and it failed its check on films. For about 55 bulk oxide glasses at room temperature, it gave a median 0.8 of the measured value, and 0.65 to 1.1 for eight in ten. About a quarter of those were measured as diffusivities, which we multiplied by our own heat capacities. For 19 oxide and nitride films the median was 0.8 too, but that range was 0.5 to 1.6, and it predicted the changes between one laboratory's films no better than assuming none. In–Zn and In–Ga–Zn oxides read 0.45 to 0.75, and no oxide of Hf or Zr could be checked. Other temperatures are nearly unchecked, and the cold values can be much lower still, as Si₃N₄'s was at 100 K.", "cautions": ["Some of these results are doubtful; see the notes after them."], "at_300_k_w_per_m_k": 0.705, "along_x_y_and_z_at_300_k_w_per_m_k": [0.748, 0.682, 0.685], "by_temperature_w_per_m_k": {"100 K": 0.433, "150 K": 0.548, "200 K": 0.621, "250 K": 0.671, "300 K": 0.705, "400 K": 0.748, "500 K": 0.771, "600 K": 0.785}, "notes_on_the_results": {"cautions": ["In this cell, some interpolated modes away from Γ are imaginary, and are left out."]}}, "dielectric_response": {"method": "Perturbation theory in r²SCAN+rVV10 by our DFT code, on a shifted 2×2×2 mesh, with the ions' part from the harmonic modes at Γ. One soft mode can dominate that part in a cell.", "known_error": "These weren't themselves checked against measurements. In 356 oxide cells both constants were a median 2% above those of a method in VASP, whose static constant erred by about 25% against measured oxides. That one was 1.6 to 1.8 times too high for five of nine films with much La or Zr, and only 0.4 to 0.6 of the four highest measured constants, those of Nb₂O₅, SrTa₂O₆, LaLuO₃ and a bismuth borate.", "electronic_dielectric_constant": 3.68, "static_dielectric_constant": 11.4, "mean_born_charges_e": {"Ga": 2.92, "Ge": 3.37, "O": -1.92, "Zn": 2.1}}, "run_times": ["r²SCAN+rVV10 relaxation, perturbation theory with a field and Allen–Feldman sums in our DFT code (99 atoms): 689 s on 16 vCPUs (AMD EPYC)."]}